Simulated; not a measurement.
{"formula": "K2NiP2O6", "space_group": "R-3m", "property": "relaxed structure and formation energy", "method": {"name": "r²SCAN+U (U = 2.4 eV on Ni)", "program": "dft", "known_error": "On oxides and halides with a U in our tests, it missed measured formation enthalpies by 0.03 eV per atom and volumes by 1% on average. Its competing phases and elements may have used any of our builds. Put on one zero, their energies agreed within 0.13 meV per atom in nine of ten, but about one magnetic run in fifty ended in another state."}, "notes": ["A learned potential took the relaxation's first steps, and DFT finished it. No distortion of lower symmetry was looked for, except any that an order of spins or orbitals brings, so the crystal may be unstable against one.", "The hull is built from a list of measured and predicted phases of these elements, in the same method. Most of those were relaxed by a learned potential and then loosely by DFT, which in a few left the potential's cell as it was.", "The energies of the metals with a U, and of O₂, F₂ and Cl₂, each have a shift that is fitted to measured formation enthalpies.", "The formation energy is relative to bcc K, Ni's fitted energy, black P (measured enthalpies usually start from red P or else from white P, which lies higher) and O₂'s fitted energy.", "Our list of phases has no other structure of this formula, so none was compared.", "Its gap is called direct or indirect in the zone of the magnetic cell, which is twice as large as the crystal's primitive cell and folds its bands.", "In our tests on oxides of divalent Mn or Ni, the gap in r²SCAN with a U was mostly too narrow, by up to 1.8 eV.", "r²SCAN+U can choose the wrong magnetic order, or give one to a crystal that really has none."], "caution": "Some of these results are doubtful; see the notes after them.", "structure": {"cell": {"a": 5.504, "c": 16.221}, "sites": [["K", "6c", 0, 0, 0.2249], ["Ni", "3a", 0, 0, 0], ["P", "6c", 0, 0, 0.4329], ["O", "18h", 0.155, 0.845, 0.5916]], "relaxed_in": "r²SCAN+U (U = 2.4 eV on Ni)", "before_relaxation": {"source": "a calculated one from the Alexandria database", "space_group": "R-3m", "cell": {"a": 5.563, "c": 16.451}, "sites": [["K", "6c", 0, 0, 0.2245], ["Ni", "3a", 0, 0, 0], ["P", "6c", 0, 0, 0.433], ["O", "18h", 0.1547, 0.8453, 0.5914]]}}, "values": {"formation_energy_eV_per_atom": -2.223, "energy_above_hull_meV_per_atom": 86, "band_gap_eV": 3.85, "gap_is_direct": false, "least_direct_gap_eV": 3.88, "density_g_per_cm3": 3.45, "volume_Å3_per_atom": 12.9, "magnetic_order": "antiferromagnetic", "kind_of_order_is_decided_in_this_method": true, "net_moment_μB_per_formula_unit": 0.0, "dimensions_of_bonding": 3, "is_polar": false, "nearest_neighbours_Å": {"P–O": 1.53, "Ni–O": 2.09, "K–O": 2.81}, "neighbours": {"K": "12 O (6 at 2.81, 3 at 2.97 and 3 at 3.32 Å) [distorted KO₁₂ cuboctahedron]", "Ni": "6 O at 2.09 Å [NiO₆ octahedron]", "P": "3 O at 1.53 Å and 1 P at 2.18 Å", "O": "1 P at 1.53 Å, 1 Ni at 2.09 Å (P–O–Ni 159°) and 4 K (2 at 2.81, 1 at 2.97 and 1 at 3.32 Å)"}, "shortest_distances_of_other_pairs_Å": {"K–P": 3.18, "K–Ni": 3.63, "K–K": 3.7}, "lowest_mixture_of_other_formulas": [{"formula": "KPO3", "space_group": "P2_1/c", "share_of_atoms": 0.909, "formation_energy_eV_per_atom": -2.539, "structure_is_from": "the Materials Project"}, {"formula": "Ni", "share_of_atoms": 0.091}], "energy_above_that_mixture_meV_per_atom": 86}, "notes_on_the_results": {"notes": ["Through its 6 O, Ni shares corners with 6 P. Through its 3 O, P shares corners with 3 Ni. That count leaves out K.", "The lowest calculated mixture of competing phases rests on the fitted energy of Ni, with which that metal's compounds are usually off by 0.1 eV for each of its atoms, and seldom by over 0.3. Alloys and other metal-rich compounds of Ni are left out in r²SCAN+U, and one of them might lower the mixture.", "Occupations of the d shells' natural orbitals, out of 1 for each spin, with U = 2.4 eV on Ni: Ni, majority 1.00 × 3, 0.99 × 2 and minority 1.00 × 3, 0.10 × 2."]}, "run_times": {"relaxation_and_ground_state": ["The learned potential PET-OMat, first guess at the structure, which DFT may not use (11 atoms): 17 s on 4 vCPUs (AMD EPYC).", "r²SCAN+U single point, 8 runs: from 8 s (11 atoms, 4×4×4 k-mesh, spin-polarised) to 26 s (11 atoms, 320 k-points, spin-polarised) on 4 vCPUs (Intel Xeon), summing to 2.1 min.", "r²SCAN+U single point (22 atoms, 200 k-points, spin-polarised): 19 s on 16 vCPUs (Intel Xeon).", "r²SCAN+U relaxation (11 atoms, 4×4×4 k-mesh, spin-polarised, 6 steps): 21 s on 4 vCPUs (Intel Xeon).", "r²SCAN+U single point with band energies, 3 runs (22 atoms, 200 k-points, spin-polarised): from 13 s (bands at 19 k-points) to 55 s (bands at 48 k-points) on 16 vCPUs (Intel Xeon), summing to 92 s.", "Together these used 41 vCPU-minutes."]}}